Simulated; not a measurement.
{"formula": "CaPtSi", "space_group": "P2_13", "property": "phonon-limited electrical resistivity", "method": {"name": "Harmonic phonons and their coupling to the electrons by linear response in PBEsol, with spin–orbit coupling, and then the Boltzmann equation, whose result our own script scales to the converged plasma energy", "program": "dft", "known_error": "In our tests on 16 heavy metals it gave 0.6 to 1.3 times the measured resistivities, and typically 0.85 times."}, "notes": ["The mesh of phonons stands for a supercell 13 Å wide. The electrons' smearing of 0.4 eV, with which the phonons were calculated, can hide a weak charge-density wave. For the sums over the Fermi surface, the phonons and their coupling were interpolated onto a much denser mesh.", "The wire is a square one along an edge of the cubic cell, whose walls scatter every electron diffusely. Wires in other directions may differ: in our two tests on cubic metals, they gave up to 7% more in NiAl, and about twice as much in ReO₃.", "The mean free path isn't scaled to the converged plasma energy, and its convergence with the mesh for the Fermi surface wasn't checked. With an eighth of the points on the mesh for the Fermi surface, the resistivity comes out within 1%, and the wire's differs by under 1%. The full mesh's density of states is within 3% of the converged one. The phonons' own mesh wasn't refined.", "In our tests on 19 superconductors, which were without spin–orbit coupling, λ in PBEsol missed the value inferred from experiment by a factor of 1.4 on average.", "It's in PBEsol since we don't run r²SCAN's linear response with spin–orbit coupling."], "caution": "Some of these results are doubtful; see the notes after them.", "values": {"resistivity_300K_microohm_cm": 33, "resistivity_rise_300K_percent_per_K": 0.37, "resistivity_77K_microohm_cm": 5.7, "resistivity_of_8nm_wire_along_best_of_three_axes_300K_microohm_cm": 63, "current_weighted_mean_free_path_300K_nm": 12, "drude_lifetime_300K_fs": 21, "electronic_thermal_conductivity_by_wiedemann_franz_300K_W_per_m_K": 22, "plasma_energy_eV": 2.7, "root_mean_square_fermi_speed_1e6_m_per_s": 0.55, "states_of_both_spins_at_fermi_level_per_eV_per_atom": 0.19, "electron_phonon_coupling_lambda": 0.22, "transport_electron_phonon_coupling": 0.21, "phonon_energy_below_which_half_of_the_transport_coupling_lies_meV": 12, "phonon_energy_below_which_half_of_the_resistivity_at_77K_lies_meV": 7.9}, "structure": {"cell": {"a": 6.345}, "sites": [["Ca", "4a", 0.124, 0.124, 0.124], ["Pt", "4a", 0.8295, 0.8295, 0.8295], ["Si", "4a", 0.4172, 0.4172, 0.4172]], "relaxed_in": "r²SCAN", "starting_structure": "a calculated one from the Materials Project"}, "ground_state": {"method": "r²SCAN", "program": "dft", "energy_above_hull_meV_per_atom": 0, "magnetic_order": "none"}, "notes_on_the_results": {"notes": ["The values aren't for the structure given, but for the one to which it relaxes again in PBEsol without spin–orbit coupling, where its volume is 1.6% smaller.", "In μΩ cm, the resistivity is 1207 times the transport coupling, λ_tr, over the square of the plasma energy in eV, times 0.95 for how fully 300 K excites the phonons, and times 1.00 for the rest: the current favours the states that scatter least, and the bands change within kT of the Fermi level. The rise with temperature and the value at 77 K are by Ziman's formula, which at 77 K lay 10 to 80% above the full Boltzmann equation in our tests.", "The remaining notes are on the crystal's structure and ground state.", "Only estimates put some other structures of this formula higher, so one may still be lower. They rest partly on a stored DFT result in the DFT code's r²SCAN+rVV10, shifted by a fit to the scale of the DFT code's r²SCAN, and partly on a structure that a learned potential relaxed, and DFT didn't."]}, "run_times": {"this_property": ["PBEsol single point, 2 runs (12 atoms): 7 s (54 k-points) and 16 s (432 k-points) on 4 vCPUs (AMD EPYC).", "PBEsol relaxation (12 atoms, 250 k-points, 5 steps): 20 s on 4 vCPUs (AMD EPYC).", "PBEsol+SOC DFPT electron–phonon coupling with its ground state, Boltzmann resistivity and Eliashberg equations (12 atoms, 6×6×6 k-mesh, 2×2×2 q-mesh, 14×14×14 fine k- and q-mesh): 29 min on 60 vCPUs (Intel Xeon).", "Together these used 30 vCPU-hours."]}}